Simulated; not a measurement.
{"formula": "SmAu2Al2", "space_group": "P4/nmm", "property": "plasma frequency and Fermi velocity", "method": {"name": "r²SCAN", "program": "Our DFT code and BoltzTraP2 26.3.1", "known_error": "In our tests on 28 metals, its plasma frequencies missed the measured ones by 13% in the median and were mostly too high, most of all in the magnets Fe and FeSn, at 1.7 and 2.6 times the measured."}, "notes": ["BoltzTraP2 interpolated the bands from 1650 irreducible k-points. The sums over the Fermi surface are at 300 K, without spin–orbit coupling. The plasma frequency is Drude's, unscreened. All electrons are taken to have one mean free path λ, which isn't calculated. Correlations that make electrons heavier are left out.", "The remaining notes are on the crystal's structure and ground state.", "Sm is calculated as trivalent, with its 4f electrons held in the core, so their moment and levels are left out. Its PAW file is pslibrary's, regenerated with an added f projector that was set by agreement with VASP.", "The ground state's values with spin–orbit coupling are our DFT code's without it, plus the changes that VASP finds in r²SCAN, since our DFT code can't add it with our PAW files that hold 4f electrons in the core."], "values": {"plasma_frequency_eV": 5.37, "rms_fermi_velocity_1e5_m_per_s": 7.11, "resistivity_times_mean_free_path_1e-16_ohm_m2": 12.8, "lowest_plasma_frequency_eV": 4.4, "highest_plasma_frequency_eV": 5.8, "resistivity_times_mean_free_path_along_best_axis_1e-16_ohm_m2": 11.0, "resistivity_times_mean_free_path_along_worst_axis_1e-16_ohm_m2": 18.9}, "structure": {"origin_choice": 2, "cell": {"a": 4.357, "c": 10.449}, "sites": [["Sm", "2c", 0.25, 0.25, 0.2492], ["Au", "2a", 0.75, 0.25, 0], ["Au", "2c", 0.25, 0.25, 0.6316], ["Al", "2b", 0.75, 0.25, 0.5], ["Al", "2c", 0.25, 0.25, 0.8688]], "relaxed_in": "r²SCAN", "starting_structure": "a calculated one from the Materials Project"}, "ground_state": {"method": "r²SCAN", "program": "our DFT code", "energy_above_hull_meV_per_atom": 0, "magnetic_order_without_4f_moments": "none"}, "notes_on_the_results": {"notes": ["The plasma frequency is 5.80 eV in the ab plane and 4.40 along c, with a root mean square of 5.37. On their own k-mesh, these sums have 0.43 states per eV and atom at the Fermi level.", "The resistivity times λ is 11.0 × 10⁻¹⁶ Ω m² in the ab plane and 18.9 along c, with a harmonic mean of 12.8."]}, "run_times": {"this_property": ["Our DFT code, r²SCAN single point with band energies (10 atoms, 256 k-points, bands at 50 k-points): 18 s on 4 vCPUs (AMD EPYC).", "Our DFT code, r²SCAN single point with band energies, 9 runs (10 atoms, 256 k-points): from 9 s (bands at 115 k-points) to 24 s (bands at 825 k-points) on 16 vCPUs (AMD EPYC), summing to 2.5 min.", "BoltzTraP2, band interpolation and Boltzmann transport, 5 runs (10 atoms, 6 bands): from 6 s (50 irreducible k-points) to 18 s (1,650 irreducible k-points) on 4 vCPUs (AMD EPYC), summing to 44 s.", "Together these used 45 vCPU-minutes."]}}